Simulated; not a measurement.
{"formula": "Ba3SnTeS4", "space_group": "Cmcm", "property": "point defect", "of": {"defect": "Ba vacancy", "site": ["Ba", "8f", 0, 0.3456, 0.0164]}, "method": {"name": "r²SCAN+rVV10 supercell at one k-point, searched from several starting structures in PBEsol, corrected for its size, and set against HSE06's band edges", "program": "VASP 6.6.1, with our DFT code for the band edges and the permittivity, and pydefect 0.10.1 for the correction"}, "notes": ["Charges from +2 to −2 were calculated, in a supercell of 54 atoms whose images lie 9.8 Å apart. There, at one mean-value k-point, away from Γ, VASP relaxed 46 defect structures with PBEsol, and then, with r²SCAN+rVV10, the best at each charge that the defect held. A relaxation stops, often at its first step in the second functional, once it is predicted to gain under 4 meV more in the first or 8 meV in the second, and that gain is counted. One that runs out of steps may have up to 50 meV left. The size correction (after Kumagai and Oba) uses a static permittivity of 13 to 27 by axis. Of two sites it is on the one that is lowest at a charge of −2, by 0.22 eV in PBEsol. Its other charges were started only there, and on another site its levels may differ.", "Only the nearest neighbours are listed, so longer bonds may be left out.", "The remaining notes are on the crystal's structure and ground state.", "The gap in r²SCAN+rVV10 is typically 20 to 30% too narrow, by our tests.", "With spin–orbit coupling a gap in r²SCAN+rVV10 is usually too narrow, so it needn't be nearer the real one than the gap without."], "caution": "Some of these results are doubtful; see the notes after them.", "values": {"stable_charges": null, "transition_levels": null, "formation_energy_with_fermi_level_at_valence_band_top_eV": null, "formation_energy_with_fermi_level_in_mid_gap_eV": null}, "structure": {"cell": {"a": 6.968, "b": 16.442, "c": 9.795}, "sites": [["Ba", "4c", 0, 0.0498, 0.25], ["Ba", "8f", 0, 0.3456, 0.0164], ["Sn", "4c", 0, 0.8162, 0.25], ["Te", "4c", 0, 0.504, 0.25], ["S", "8f", 0, 0.1068, 0.5475], ["S", "8g", 0.2264, 0.2313, 0.25]], "relaxed_in": "r²SCAN+rVV10", "starting_structure": "a calculated one from the Open Quantum Materials Database"}, "ground_state": {"method": "r²SCAN+rVV10", "program": "our DFT code", "energy_above_hull_meV_per_atom": 10, "magnetic_order": "none"}, "notes_on_the_results": {"notes": ["The band edges are HSE06's, by our DFT code, 2.8 eV apart. Aligned by the mean electrostatic potential, HSE06's valence-band top lies 0.31 eV below r²SCAN+rVV10's, and its conduction-band bottom 0.21 eV above r²SCAN+rVV10's, whose gap is 2.23 eV with the supercell's settings. These values leave out spin–orbit coupling, which narrows the ground state's gap by 0.13 eV. Unless it is said below, a deep level stays put while those edges move, so its depth changes by that edge's shift.", "The defect's levels aren't settled, since at a charge of 0 the whole cell rearranged. Started from the same rearrangement, the perfect supercell gains nothing that matters in PBEsol, so the rearrangement is the defect's own, and reaches too far for this cell.", "The study goes on without counting those runs of the defect, so none of the numbers below is settled. As the Fermi level rises through the gap, the defect's charge goes from +2 to 0, then −2. (+2/0) lies 0.61 eV above the valence-band top and 2.15 eV below the conduction-band bottom. It takes more than one electron at once (negative U), and there the charge +1 lies 0.25 eV higher. (0/−2) lies 0.84 eV above the valence-band top and 1.92 eV below the conduction-band bottom. It takes more than one electron at once, but there the charge −1 lies 0.04 eV higher, so near that a negative U isn't shown.", "At a charge of −2, its 7 nearest S (at first 3.36 to 3.98 Å away) move by up to 0.3 Å outwards and 0.1 Å inwards, its 2 nearest Te (at first 3.47 to 3.60 Å away) move about 0.1 Å outwards, and its nearest Sn (at first 3.73 Å away) moves about 0.1 Å inwards. At a charge of 0, one S atom nearby moves 1.0 Å towards the site, and then has 1 Sn at 2.46 Å, 1 Te at 2.46 Å and 2 Ba at 3.21 to 3.26 Å, while 3 other S atoms move 0.6 to 1.0 Å. At a charge of +2, one Te atom nearby moves 2.5 Å towards the site, and then has 1 Te at 2.76 Å and 2 S at 2.81 Å.", "Formation energy, not settled: 0.94 eV with the Fermi level in mid-gap (0.80 eV at the valence-band top and −1.82 eV at the conduction-band bottom), under the conditions of growth that favour the defect most, with a chemical potential, counted from the element at 0 K, of −4.25 eV for Ba, in equilibrium with solid BaS from the Materials Project, solid Ba₇Sn₃S₁₃ from the Materials Project, solid Ba₂SnTe₂S₂ (structure by analogy) and solid BaTe₃ from the Materials Project. Under the conditions that favour it least, it costs 0.30 eV more. Where the energy is below zero, the defect would form until it had moved the Fermi level. These energies put the crystal 10 meV per atom above its competing phases of other formulas, which is within the functional's error, so it is taken as level with them, which narrows the chemical potentials' range or fixes them.", "At a charge of 0 the defect can capture an electron from the conduction-band bottom, which frees 1.88 eV. Its luminescence isn't settled, since its levels aren't, so these numbers are only for information. The atoms then move, by 24.2 amu^½ Å in mass-weighted distance, and give 1.61 eV to phonons, so the emission peaks at 0.27 eV. Of that relaxation, 0.19 eV is the correction for the cell's size, mostly for the ions' polarisation beyond it. The motion and its forces are only those within the cell. By the forces that set off that motion, the phonons' mean energy is 20 meV, and so the Huang–Rhys factor is 79. That makes the band 0.43 eV wide at half its height in the cold, and 0.70 eV at 300 K. The two states' parabolas cross 0.01 eV up, which is the classical barrier to capture without light. Any error in HSE06's gap passes into these energies. This capture is at the level (0/−1), 0.88 eV above the valence-band top and 1.88 eV below the conduction-band bottom. That isn't among the levels above, since the state at a charge of −1 misses being stable by 0.04 eV where it comes nearest. In that state, with one unpaired electron and 93% of the atoms' spin on two Te, its 7 nearest S (at first 3.36 to 3.98 Å away) move about 0.15 Å outwards, its 2 nearest Te (at first 3.47 to 3.60 Å away) move about 0.45 Å outwards, and its nearest Sn (at first 3.73 Å away) moves about 0.2 Å inwards.", "At a charge of +2, +1 and 0 at least one starting structure didn't settle, or rearranged the whole cell, and is left out. At a charge of 0 or above, the vacancy's holes can bond the anions around it in many ways. So further starting structures brought those anions together, or moved one towards the empty site. The most promising new structures, if any, were also relaxed in r²SCAN+rVV10, and count where it finds them clearly lower. A still lower one isn't ruled out.", "These further numbers aren't settled. Another state at a charge of 0 isn't counted, since the whole cell rearranged. If it is counted, then by r²SCAN+rVV10's own states, at +2, +1, 0, −1 and −2, (+2/0) lies 0.51 eV above the valence-band top, and (0/−2) lies 0.94 eV above the valence-band top."], "on_the_method": {"known_error": "This sort of defect wasn't checked systematically, but donors' levels deeper than 0.1 eV were 0.4 eV from measured ones on average, and anion vacancies' 0.6 eV; formation energies were 0.5 eV off for Schottky and Frenkel pairs, nearly all in halides, and a like calculation of neutral oxygen vacancies was 0.8 eV off."}}, "run_times": {"this_property": ["Our DFT code, r²SCAN single point, 2 runs (18 atoms): 21 s (72 k-points) and 22 s (24 k-points) on 4 vCPUs (AMD EPYC).", "Our DFT code, r²SCAN single point with band energies (18 atoms, 24 k-points, bands at 49 k-points): 18 s on 16 vCPUs (AMD EPYC).", "Our DFT code, r²SCAN single point with band energies (18 atoms, 24 k-points, bands at 8 k-points): 21 s on 4 vCPUs (AMD EPYC).", "Our DFT code, HSE06 single point (18 atoms, 32 k-points): 1.9 min on 32 vCPUs (Intel Xeon).", "Our DFT code, r²SCAN single point with band energies (18 atoms, 45 k-points, bands at 4 k-points): 22 s on 4 vCPUs (Intel Xeon).", "Our DFT code, r²SCAN DFPT Γ-point phonons, permittivity and Born charges with their ground state (18 atoms, 36 k-points, further k-points of its own for the field's response): 56 s on 16 vCPUs (AMD EPYC).", "Our DFT code, r²SCAN DFPT Γ-point phonons with their ground state (18 atoms, 120 k-points): 73 s on 16 vCPUs (AMD EPYC).", "pydefect, finite-size charge corrections, 34 runs: 2 to 4 s each on 4 vCPUs, summing to 92 s.", "Its runs, timed or not, include those on the perfect crystal, and any on an element, but not those behind its hull of competing phases."]}}